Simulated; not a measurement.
{"formula": "TbAu2Si2", "space_group": "I4/mmm", "property": "surface energy and work function", "of": {"face": "(1 0 1)", "terminations": ["Au, with Si at 0.54 Å beneath it as cut", "Tb, with Au at 0.98 Å beneath it as cut"]}, "method": {"name": "r²SCAN on a slab", "program": "our DFT code", "known_error": "In our r²SCAN tests, work functions were 0.2 eV too low on average and up to 0.7 (37 faces of 16 crystals), and five elements' mean surface energies within 21% of measurement; compounds' are untested."}, "notes": ["The surface stress is rough: in our test on one face of a metal, it went from 0.8 to 1.9 N/m with the mesh and the thickness.", "The cut breaks 17.1 Tb–Au (3.31 Å), 17.1 Tb–Si (3.22 Å), 8.5 Au–Au (3.00 Å) and 8.5 Au–Si (2.54 Å) bonds per nm², for the two new faces together.", "The slab's two sides differ, so its energy and stress are their means, and any pair of numbers is in the order of the terminations.", "The slab is bare and stoichiometric. A learned potential (PET-OMat) chose its cut and starting positions, from which r²SCAN relaxed it, with its middle held. A reconstruction may have been missed, and no other thickness was tried.", "The values leave out spin–orbit coupling.", "The remaining notes are on the crystal's structure and ground state.", "Tb is calculated as trivalent, with its 4f electrons held in the core, so their moment and levels are left out. Its PAW file is pslibrary's, regenerated with an added f projector that was set by agreement with VASP.", "The ground state's values with spin–orbit coupling are our DFT code's without it, plus the changes that VASP finds in r²SCAN, since our DFT code can't add it with our PAW files that hold 4f electrons in the core."], "structure": {"cell": {"a": 4.248, "c": 10.176}, "sites": [["Tb", "2a", 0, 0, 0], ["Au", "4d", 0, 0.5, 0.25], ["Si", "4e", 0, 0, 0.3874]], "relaxed_in": "r²SCAN", "starting_structure": "a calculated one from the Materials Project", "slab": {"atoms": 20, "thickness_A": 15.7, "surface_cell": {"a": 4.25, "b": 5.91, "gamma": 111.1}}}, "values": {"mean_surface_energy_J_per_m2": 1.18, "work_function_eV": [4.8, 2.82], "mean_tensile_surface_stress_averaged_over_directions_N_per_m": 1.3, "outer_atoms_move_out_from_slab_middle_A": [{"Au": -0.34}, {"Tb": -0.4}]}, "ground_state": {"method": "r²SCAN", "program": "our DFT code", "energy_above_hull_meV_per_atom": 1, "magnetic_order_without_4f_moments": "none"}, "notes_on_the_results": {"notes": ["Another cut of this face gives 1.14 J/m²."]}, "run_times": {"this_property": ["The learned potential PET-OMat, first guess at the structure, which DFT may not use (5 atoms): 13 s on 4 vCPUs (AMD EPYC).", "The learned potential PET-OMat, screening and relaxations of candidate slabs, 3 runs (at most 112 atoms): from 26 s (1 face) to 2.3 min (12 faces) on 16 vCPUs, summing to 3.5 min.", "Our DFT code, r²SCAN relaxation in a fixed cell, 2 runs (cell with vacuum): 5 s (30 atoms, 45 k-points, 5 steps) and 7 s (40 atoms, 36 k-points, 7 steps) on one H100 GPU.", "Our DFT code, r²SCAN relaxation in a fixed cell, 2 runs (cell with vacuum): 46 s (30 atoms, 36 k-points, 5 steps) and 51 s (20 atoms, 81 k-points, 7 steps) on 16 vCPUs (AMD EPYC).", "Our DFT code, r²SCAN single point, 5 runs: from 38 s (5 atoms, 2,873 k-points) to 3.2 min (40 atoms, 65 k-points, cell with vacuum) on 4 vCPUs, summing to 8.7 min.", "Our DFT code, r²SCAN single point, 3 runs: from 21 s (10 atoms, 1,053 k-points) to 29 s (30 atoms, 81 k-points, cell with vacuum) on 16 vCPUs (AMD EPYC), summing to 78 s.", "Together these used 2.3 vCPU-hours and 12 s of an H100.", "These runs were for 4 cuts of its faces together."]}}